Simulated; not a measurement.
{"formula": "Bi2O2S", "space_group": "Pnnm", "property": "surface energy and band edges", "of": {"face": "(1 1 0)", "termination": "O, with Bi at 0.53 Å and Bi at 1.60 Å beneath it as cut"}, "method": {"name": "r²SCAN on a slab", "program": "dft"}, "notes": ["The cut isn't flat, but goes round some atoms.", "The slab is bare and stoichiometric. A learned potential (PET-OMat) chose its cut and starting positions, from which r²SCAN relaxed it.", "The values leave out spin–orbit coupling.", "The remaining notes are on the crystal's structure and ground state.", "Without spin–orbit coupling, the gap in r²SCAN of a compound of Pb, Bi or Po can be far wider than the real one, as it is in PbTe and Bi₂Te₃.", "With spin–orbit coupling a gap in r²SCAN is usually too narrow, so it needn't be nearer the real one than the gap without."], "caution": "Some of these results are doubtful; see the notes after them.", "structure": {"cell": {"a": 3.92, "b": 11.965, "c": 3.849}, "sites": [["Bi", "4g", 0.1111, 0.3556, 0], ["O", "4g", 0.4232, 0.7486, 0], ["S", "2a", 0, 0, 0]], "relaxed_in": "r²SCAN", "starting_structure": "a calculated one from the Materials Project", "slab": {"atoms": 30, "thickness_A": 11.2, "surface_cell": {"a": 3.85, "b": 12.59, "gamma": 90.0}}}, "values": {"surface_energy_J_per_m2": null, "ionisation_energy_eV": null, "electron_affinity_eV": null}, "ground_state": {"method": "r²SCAN", "program": "dft", "energy_above_hull_meV_per_atom": 0, "magnetic_order": "none"}, "notes_on_the_results": {"notes": ["More than 3.5 Å below the face, neighbouring atoms move 0.5 Å against each other as the slab relaxes, so it may no longer be a piece of this crystal. So its figures are unreliable, and none is given as a value.", "The cut breaks 8.3 Bi–O (2.21 to 2.44 Å) bonds per nm², besides 16.5 Bi–S (3.53 Å) contacts, for the two new faces together."], "on_the_method": {"known_error": "None applies, since it gives no value."}}, "run_times": {"this_property": ["The learned potential PET-OMat, first guess at the structure, which DFT may not use (10 atoms): 11 s on 4 vCPUs (Intel Xeon).", "The learned potential PET-OMat, screening and relaxations of candidate slabs, 3 runs (at most 128 atoms): from 45 s (1 face) to 4.1 min (13 faces) on 16 vCPUs, summing to 5.7 min.", "r²SCAN relaxation in a fixed cell, 7 runs (cell with vacuum): from 55 s (40 atoms, 15 k-points, 6 steps) to 6.3 min (50 atoms, 10 k-points, 12 steps) on 16 vCPUs (AMD EPYC), summing to 16 min.", "r²SCAN single point, 9 runs: from 4 s (10 atoms, 84 k-points) to 44 s (30 atoms, 12 k-points, cell with vacuum) on 4 vCPUs (AMD EPYC), summing to 2.6 min.", "r²SCAN single point, 4 runs (cell with vacuum): from 13 s (30 atoms, 12 k-points) to 32 s (50 atoms, 12 k-points) on 16 vCPUs (AMD EPYC), summing to 84 s.", "r²SCAN single point with band energies, 3 runs (cell with vacuum): from 56 s to 2.1 min (both of those: 50 atoms, 12 k-points, bands at 21 k-points) on 16 vCPUs (AMD EPYC), summing to 4.5 min.", "r²SCAN single point with band energies, 2 runs (10 atoms, bands at 1 k-point): 3 s (36 k-points) and 4 s (96 k-points) on 4 vCPUs (AMD EPYC).", "HSE06 single point with band energies (10 atoms, 96 k-points, bands at 1 k-point): 72 s on 16 vCPUs (Intel Xeon).", "HSE06 single point, 3 runs (cell with vacuum): from 88 s (20 atoms, 8 k-points) to 4.2 min (30 atoms, 8 k-points) on 16 vCPUs (AMD EPYC), summing to 7.9 min.", "Together these used 10 vCPU-hours.", "These runs were for 4 cuts of its faces together."]}}